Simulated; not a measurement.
{"material": "amorphous SiO₂/largely crystalline HfO₂ with an oxide layer of Ho, at 3.6×10¹⁴ cations/cm²", "family": "thinner and thicker dipole layers between amorphous silica and largely crystalline hafnia", "design": {"dopant": "Ho", "codopant": null, "share": 50, "cations": 4}, "added_cations_1e14_per_cm2": {"Ho": 3.63}, "method": "Learned potentials made this structure. NEP89 quenched the two films, and PET-MAD relaxed them, and then, with every mass set to 25 u, melted the middle of the stack at 5000 K, held it at 3200 K for 4.5 ps, cooled it to 1400 K in 9 ps and then to 100 K, and relaxed it. r²SCAN in our DFT code at 500 eV (PAW, Γ point, dipole correction) then relaxed it for up to 12 steps, towards 0.12 eV/Å. Atoms tagged 0 stayed where the potentials put them, and those tagged 2 moved as one body. The undoped stacks' and crystalline oxides' values were calculated beforehand in our DFT code, with the same PAW files. A threshold shift is the vacuum step of a blank, which is the same stack with a layer of HfO₂, less this stack's. The learned potential is poor for open 4f shells, so it melted Y in place of Ho, and only the DFT relaxation tells the two apart. There Ho is trivalent, with its 4f electrons held in the core, so their levels are left out of the gap. The blank's layer has as many cations as this one. What HSE06 adds to the blank is taken from a blank with eight. No cell was tested for whether bonds still join the silica to the hafnia.", "check_against_measurements": "At this dose the method failed its check. With La, Al and Y, mean shifts from the blank were 0.165 V off, where predicting no shift gives 0.166, though the three came out in the measured order. From the stack with no layer, which wasn't the check's zero, they were 0.05 V off. The measured values were interpolated or scaled from other doses, and the other elements and quantities are unchecked at this one. No measured shift was compared for Ho.", "limits": "There is no silicon channel, gate metal or fixed charge, and the layer was put at the interface by hand. The potentials have no explicit long-range electrostatics. PET-MAD's energies favour large dipoles more than r²SCAN's do, so it probably exaggerates differences between layers. The slab's free faces can set its gap. The melt's height is fixed by an assumed volume for each oxide, which the added thickness mostly repeats.", "note": "This is one small glass. Its step scatters from glass to glass by 0.6 to 1.2 V, depending on the layer, so only the mean of many is a prediction. A state's shares are as our DFT code divides it among the atoms, and another division would give other shares.", "caution": "Some of these results are doubtful; see the notes after them.", "zero_of_the_shifts": "The blank only adds HfO₂ to HfO₂, which should shift nothing, yet its vacuum step lies 0.21 ± 0.05 V from that of the stack with no layer, for an unknown cause. So the zero of these shifts is unsure by about that much, and those from the blank were mostly more negative than the measured ones. This layer's mean shift is negative from the blank and positive from the stack with no layer, so the calculation doesn't show which way it moves a threshold.", "threshold_shift_of_all_cells_V": {"mean": -0.063, "standard_error": 0.062, "cells": 128, "mean_from_the_stack_with_no_layer": 0.15}, "r2SCAN": {"vacuum_step_hafnia_less_silica_eV": -1.242, "slab_gap_eV": 3.948, "highest_filled_state_shares": {"Si": 0.0, "O": 0.95, "Hf": 0.05, "Ho": 0.0}, "lowest_empty_state_shares": {"Si": 0.0, "O": 0.4, "Hf": 0.59, "Ho": 0.0}, "threshold_shift_V": -0.345, "largest_force_left_eV_per_angstrom": 0.088, "dopants": {"Ho": {"effective_coordination_number": 4.7, "oxygen_bond_angstrom": 2.212, "share_of_its_oxygens_on_Si": 0.73, "share_of_its_oxygens_on_Hf": 0.33}}, "Si_O_Si_bridges": 41, "oxygens_on_one_Si": 14, "O_O_bonds": 0}, "structure_from_the_learned_potentials": {"cell_angstrom": [10.5, 10.5, 28.0], "elements": "Si Si Si Si O Si O O O O O O O O Si O Si O O O O Si Si O Si O Si Si O Si O Si O O Si O O Si Si O Si O O O Si O Si O O O O O O O O Si O O O Si O O O O O O Si O O O Si O O O O Hf Hf Hf O O Hf O Hf O Hf O O Hf O O Hf Hf O O Hf Hf O O Hf Hf O O O O Hf O O Hf O Hf O O Hf O O O O O O O Hf O O O O Hf Hf O O O O O Hf Hf O O O O O O O O Hf Hf Ho Ho Ho O O O O O O Ho", "tags": "1011010101001010100110011001000000101001000111001101111100101101010111101222222221111221111221211111112211122121212122121112112122111222121222221111111111", "positions_angstrom": [[9.14, 7.227, 15.257], [0.029, 0.477, 6.36], [5.717, 1.108, 11.232], [2.122, 1.993, 10.196], [0.359, 4.674, 5.721], [9.996, 3.668, 10.943], [9.82, 3.483, 7.743], [0.681, 2.575, 10.796], [0.684, 6.24, 7.93], [6.896, 8.79, 12.024], [0.181, 1.954, 5.708], [3.672, 9.9, 8.012], [10.202, 7.425, 10.295], [10.15, 7.222, 5.732], [4.655, 3.692, 9.685], [7.643, 7.976, 5.81], [10.301, 6.161, 9.311], [6.54, 6.491, 7.608], [8.519, 3.264, 5.44], [5.196, 0.029, 10.086], [2.874, 6.354, 11.381], [5.299, 6.483, 8.62], [2.772, 0.63, 7.41], [3.665, 8.521, 12.908], [7.922, 9.814, 11.347], [7.267, 3.893, 7.662], [9.726, 9.904, 8.881], [3.91, 5.594, 14.962], [4.418, 3.445, 8.111], [9.18, 8.419, 6.236], [9.658, 9.838, 5.56], [4.358, 3.107, 6.541], [4.987, 6.878, 5.529], [2.139, 1.494, 8.639], [9.359, 4.614, 14.039], [1.559, 10.446, 6.568], [5.154, 6.354, 14.34], [0.732, 6.16, 6.3], [6.57, 6.749, 6.019], [5.283, 8.0, 9.199], [3.713, 6.039, 6.192], [9.44, 8.628, 7.855], [3.912, 6.239, 7.796], [5.556, 2.61, 10.488], [4.353, 9.333, 9.401], [2.249, 2.687, 13.703], [8.556, 4.02, 8.617], [9.779, 0.637, 7.804], [4.974, 0.951, 12.639], [1.322, 8.407, 12.124], [2.232, 6.563, 5.799], [0.343, 4.984, 10.381], [5.28, 5.224, 9.726], [9.414, 9.444, 12.014], [8.673, 3.314, 10.082], [0.094, 8.769, 11.141], [7.074, 5.351, 5.369], [8.817, 5.601, 8.94], [0.246, 4.406, 14.847], [9.993, 3.36, 6.131], [8.167, 3.907, 14.851], [2.555, 0.904, 11.232], [3.708, 4.437, 5.844], [0.469, 9.795, 9.897], [3.584, 1.677, 6.452], [9.724, 4.03, 12.504], [7.146, 3.866, 6.037], [3.105, 3.423, 10.359], [3.136, 8.779, 10.297], [8.357, 9.843, 9.754], [2.859, 7.928, 11.63], [5.812, 2.971, 5.807], [0.813, 6.196, 18.714], [0.798, 6.675, 22.578], [7.801, 6.675, 22.571], [4.301, 0.056, 21.1], [6.05, 2.721, 22.201], [7.8, 0.058, 21.102], [6.05, 4.191, 20.808], [9.552, 6.72, 20.615], [9.549, 2.72, 22.208], [4.456, 8.019, 18.395], [4.128, 9.658, 17.199], [7.808, 5.599, 18.964], [0.856, 10.23, 16.734], [6.051, 6.719, 20.615], [9.551, 4.192, 20.817], [4.495, 4.132, 17.396], [0.112, 7.831, 15.252], [4.241, 5.526, 18.945], [6.074, 6.793, 18.571], [7.801, 5.306, 21.098], [7.796, 3.868, 22.628], [9.877, 8.698, 17.697], [0.801, 5.308, 21.104], [8.02, 9.623, 17.15], [6.102, 10.45, 17.025], [7.516, 8.133, 18.429], [1.708, 3.29, 15.531], [2.32, 2.021, 18.566], [3.304, 6.26, 16.404], [6.011, 5.563, 16.982], [2.547, 1.472, 20.618], [2.549, 9.444, 20.817], [9.765, 1.773, 18.491], [0.704, 2.947, 19.177], [2.501, 3.762, 17.361], [0.798, 0.058, 21.104], [6.052, 1.468, 20.618], [5.971, 1.417, 18.505], [2.546, 6.723, 20.62], [4.313, 2.701, 18.794], [4.3, 5.307, 21.099], [4.326, 9.091, 15.32], [4.302, 6.673, 22.574], [7.913, 8.352, 15.396], [9.549, 9.443, 20.812], [4.301, 3.866, 22.626], [4.451, 0.177, 19.026], [6.051, 9.441, 20.811], [7.687, 4.366, 16.734], [8.915, 6.19, 16.58], [8.694, 3.265, 17.907], [0.8, 1.426, 22.579], [1.598, 10.129, 14.848], [9.44, 6.937, 18.476], [2.55, 2.72, 22.204], [9.39, 0.481, 16.757], [7.799, 9.117, 22.628], [0.797, 9.118, 22.629], [0.797, 1.941, 16.67], [2.2, 8.577, 17.21], [2.674, 6.864, 18.275], [2.549, 7.971, 22.205], [4.301, 9.115, 22.628], [0.8, 3.868, 22.631], [6.181, 2.953, 17.118], [7.8, 1.426, 22.578], [0.876, 0.331, 18.846], [4.299, 1.424, 22.573], [2.55, 4.193, 20.815], [9.55, 1.472, 20.621], [6.05, 7.969, 22.201], [9.549, 7.97, 22.201], [2.218, 8.03, 14.792], [2.105, 4.586, 12.231], [2.969, 0.615, 13.285], [7.313, 0.831, 11.5], [2.849, 0.679, 17.02], [8.982, 6.212, 13.956], [7.854, 0.521, 18.919], [4.038, 4.02, 15.354], [2.575, 5.737, 14.026], [5.795, 8.335, 13.844]]}, "structure_after_r2SCAN": {"cell_angstrom": [10.5, 10.5, 28.0], "elements": "Si Si Si Si O Si O O O O O O O O Si O Si O O O O Si Si O Si O Si Si O Si O Si O O Si O O Si Si O Si O O O Si O Si O O O O O O O O Si O O O Si O O O O O O Si O O O Si O O O O Hf Hf Hf O O Hf O Hf O Hf O O Hf O O Hf Hf O O Hf Hf O O Hf Hf O O O O Hf O O Hf O Hf O O Hf O O O O O O O Hf O O O O Hf Hf O O O O O Hf Hf O O O O O O O O Hf Hf Ho Ho Ho O O O O O O Ho", "tags": "1011010101001010100110011001000000101001000111001101111100101101010111101222222221111221111221211111112211122121212122121112112122111222121222221111111111", "positions_angstrom": [[9.411, 7.378, 14.961], [0.029, 0.477, 6.36], [5.83, 1.138, 11.16], [2.181, 1.99, 10.184], [0.359, 4.674, 5.721], [10.062, 3.636, 10.855], [9.82, 3.483, 7.743], [0.723, 2.53, 10.737], [0.684, 6.24, 7.93], [6.959, 8.826, 11.852], [0.181, 1.954, 5.708], [3.672, 9.9, 8.012], [10.223, 7.4, 10.31], [10.15, 7.222, 5.732], [4.688, 3.704, 9.671], [7.643, 7.976, 5.81], [10.304, 6.158, 9.297], [6.54, 6.491, 7.608], [8.519, 3.264, 5.44], [5.285, 0.058, 10.026], [2.877, 6.362, 11.188], [5.299, 6.483, 8.62], [2.772, 0.63, 7.41], [3.811, 8.426, 12.77], [8.006, 9.87, 11.294], [7.267, 3.893, 7.662], [9.726, 9.904, 8.881], [4.183, 5.67, 14.682], [4.418, 3.445, 8.111], [9.18, 8.419, 6.236], [9.658, 9.838, 5.56], [4.358, 3.107, 6.541], [4.987, 6.878, 5.529], [2.139, 1.494, 8.639], [9.55, 4.75, 13.867], [1.559, 10.446, 6.568], [5.421, 6.388, 14.023], [0.732, 6.16, 6.3], [6.57, 6.749, 6.019], [5.3, 8.006, 9.186], [3.713, 6.039, 6.192], [9.44, 8.628, 7.855], [3.912, 6.239, 7.796], [5.625, 2.633, 10.436], [4.407, 9.363, 9.374], [2.452, 2.845, 13.538], [8.556, 4.02, 8.617], [9.779, 0.637, 7.804], [5.141, 0.958, 12.582], [1.403, 8.395, 12.07], [2.232, 6.563, 5.799], [0.4, 4.943, 10.272], [5.306, 5.231, 9.72], [9.478, 9.475, 11.971], [8.7, 3.292, 10.064], [0.153, 8.756, 11.121], [7.074, 5.351, 5.369], [8.817, 5.601, 8.94], [0.481, 4.6, 14.615], [9.993, 3.36, 6.131], [8.399, 4.052, 14.717], [2.649, 0.915, 11.216], [3.708, 4.437, 5.844], [0.491, 9.77, 9.862], [3.584, 1.677, 6.452], [9.87, 4.054, 12.401], [7.146, 3.866, 6.037], [3.146, 3.429, 10.352], [3.167, 8.848, 10.249], [8.358, 9.879, 9.705], [2.916, 7.918, 11.522], [5.812, 2.971, 5.807], [1.176, 6.405, 18.416], [1.186, 6.886, 22.279], [8.189, 6.885, 22.272], [4.689, 0.266, 20.801], [6.438, 2.931, 21.902], [8.188, 0.268, 20.803], [6.438, 4.402, 20.509], [9.94, 6.93, 20.316], [9.937, 2.931, 21.908], [4.817, 8.222, 18.092], [4.462, 9.866, 16.921], [8.173, 5.808, 18.654], [1.181, 10.41, 16.505], [6.439, 6.929, 20.316], [9.939, 4.402, 20.518], [4.854, 4.328, 17.135], [0.396, 7.912, 14.932], [4.627, 5.738, 18.666], [6.438, 7.027, 18.284], [8.189, 5.516, 20.798], [8.184, 4.079, 22.329], [10.243, 8.906, 17.384], [1.189, 5.518, 20.804], [8.36, 9.833, 16.835], [6.442, 10.646, 16.726], [7.897, 8.348, 18.136], [1.993, 3.562, 15.339], [2.694, 2.225, 18.292], [3.65, 6.42, 16.116], [6.347, 5.789, 16.708], [2.935, 1.682, 20.319], [2.937, 9.654, 20.518], [10.136, 1.979, 18.212], [1.083, 3.134, 18.92], [2.843, 4.006, 17.151], [1.186, 0.269, 20.804], [6.44, 1.679, 20.318], [6.344, 1.612, 18.213], [2.934, 6.933, 20.32], [4.682, 2.898, 18.518], [4.688, 5.517, 20.8], [4.577, 9.284, 15.052], [4.69, 6.883, 22.274], [8.212, 8.518, 15.134], [9.937, 9.653, 20.512], [4.689, 4.076, 22.327], [4.807, 0.391, 18.73], [6.439, 9.651, 20.512], [8.029, 4.594, 16.588], [9.247, 6.38, 16.314], [9.065, 3.48, 17.726], [1.188, 1.636, 22.279], [1.84, 10.204, 14.638], [9.809, 7.156, 18.179], [2.938, 2.93, 21.904], [9.74, 0.682, 16.461], [8.187, 9.327, 22.329], [1.185, 9.328, 22.33], [1.138, 2.165, 16.441], [2.538, 8.744, 16.95], [3.046, 7.043, 18.003], [2.937, 8.181, 21.906], [4.689, 9.326, 22.328], [1.188, 4.079, 22.332], [6.555, 3.17, 16.894], [8.188, 1.636, 22.278], [1.259, 0.521, 18.578], [4.687, 1.634, 22.273], [2.938, 4.403, 20.515], [9.938, 1.682, 20.322], [6.438, 8.179, 21.902], [9.937, 8.18, 21.902], [2.487, 8.122, 14.625], [2.096, 4.65, 12.108], [3.158, 0.796, 13.244], [7.43, 0.895, 11.444], [3.192, 0.884, 16.71], [9.173, 6.338, 13.692], [8.222, 0.711, 18.614], [4.345, 4.116, 15.122], [2.786, 5.759, 13.853], [5.931, 8.387, 13.631]]}, "notes_on_the_results": {"known_limit": "Where our DFT code holds a lanthanide's 4f shell in the core, it uses pslibrary's PAW files with an added f projector. That projector was set by agreement with VASP, so a repeat in VASP isn't wholly independent. "}, "run_times": ["melt and quench of 2 cells with the learned potential PET-MAD, 64 runs (154 atoms): 1,901 to 5,498 s each on 4 vCPUs (AMD EPYC, Intel Xeon).", "r²SCAN relaxation in our DFT code, 128 runs (154 atoms): 103 to 530 s each on 16 vCPUs (AMD EPYC, Intel Xeon).", "HSE06 single point in our DFT code, 4 runs (154 atoms): 610 to 1,066 s each on 16 vCPUs (AMD EPYC, Intel Xeon)."]}